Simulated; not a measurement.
{"formula": "MgHfIrZn", "space_group": "F-43m", "property": "orbital make-up of the electronic states", "method": {"name": "r²SCAN, with Löwdin's projections of the states", "program": "our DFT code", "known_error": "In our tests on 61 crystals, our DFT code and VASP agreed within 0.05 eV on a centre and 1 point on a share nine times in ten, but another choice of orbitals often changes a share by 10 to 60% of itself, and typically moves a centre by 0.1 eV, or by 0.3 for an early metal's d and 0.7 for a metal's p."}, "notes": ["Our DFT code projects the states on free atoms' orbitals, made orthogonal by Löwdin's method, and our own script averages over energy, so counts and shares are approximate.", "A shell's centre is the mean energy of the middle 80% of its filled states, over all its element's atoms, and its marks are the means around their 10% and 90% points. Its count includes its share of the bonds, so a formally empty shell has one too.", "In our tests against measurement (in arXiv:1505.05245 and arXiv:2007.11150), r²SCAN put the d states of Zn and Cd 1.6 to 3.2 eV too high.", "Energies are from the Fermi level, and states are counted down to −12 eV, or −17 for Hf 5d and Zn 3d. A shell may have gaps between its marks, so its centre is a mean and needn't be a level. Weight in a distant band can pull a mark far out, and the centre too.", "Densities of states are of both spins, and are converged to about 5%, except beside narrow peaks and in dips. Those at the Fermi level are averaged over about 0.1 eV, so beside a steep edge they take in its tail.", "The rest of the states lies in shells that aren't named, such as most elements' outer s, or in no orbital, as between the atoms. Most metals' empty p shells aren't projected on, so their neighbours' counts and shares take in part of that weight.", "These states are calculated without spin–orbit coupling, which would split Hf 5d and Ir 5d."], "values": {"filled_shells": {"Hf 5d": {"electrons_per_atom": 3.5, "centre_eV": -2.56, "lower_mark_eV": -5.4, "upper_mark_eV": -0.3}, "Ir 5d": {"electrons_per_atom": 8.2, "centre_eV": -2.84, "lower_mark_eV": -4.2, "upper_mark_eV": -1.6}, "Zn 3d": {"electrons_per_atom": 9.9, "centre_eV": -7.6, "lower_mark_eV": -7.7, "upper_mark_eV": -7.5}}, "states_at_the_fermi_level_per_eV_per_atom": 0.51, "mean_states_per_eV_per_atom_in_ranges_from_the_fermi_level": {"−1.5 to 0 eV": 0.5, "−0.3 to 0 eV": 0.55, "0 to 0.3 eV": 0.5, "0 to 1.5 eV": 0.29}, "shares_at_the_fermi_level_percent": {"Hf 5d": 53, "Ir 5d": 19, "Zn 3d": 1, "the rest": 27}, "states_at_the_fermi_level_per_eV_per_atom_of_its_element": {"Hf 5d": 1.09, "Ir 5d": 0.39, "Zn 3d": 0.023}}, "structure": {"cell": {"a": 6.415}, "sites": [["Mg", "4a", 0, 0, 0], ["Hf", "4b", 0.5, 0.5, 0.5], ["Ir", "4c", 0.25, 0.25, 0.25], ["Zn", "4d", 0.75, 0.75, 0.75]], "relaxed_in": "r²SCAN", "starting_structure": "a calculated one from the Alexandria database"}, "ground_state": {"method": "r²SCAN", "program": "our DFT code", "energy_above_hull_meV_per_atom": 76, "magnetic_order": "none"}, "notes_on_the_results": {"notes": ["Within 1.5 eV of the Fermi level the density of states, per eV and atom and averaged over about 0.1 eV, is highest (0.77) at −0.95 eV. It stays above half of that from −1.13 to +0.47 eV. Within 1.5 eV of the Fermi level it is lowest (0.11) at +0.70 eV."]}, "run_times": {"this_property": ["Our DFT code, r²SCAN single point with density of states (4 atoms, 10×10×10 k-mesh, 18×18×18 k-mesh for the density of states): 20 s on 4 vCPUs (Intel Xeon)."]}}